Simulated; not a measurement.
{"step": "HI* + O* → OH* + I*", "face": "Ti₅Si₃(0001)", "about": "Part of a network of reactions for the thermal atomic layer deposition of Ti5Si3 on itself. The slab was cut from the crystal at rev-vdW-DF2's lattice (a = 7.444, c = 5.105 Å), and is 7.7 Å thick, with its lowest 53% of atoms held and Si and Ti outermost. In rev-vdW-DF2 it had the lowest surface energy of 13 endings of 3 low-index faces that aren't polar, each in its smallest cell, at chemical potentials midway between those of the film's equilibria with its two neighbouring solids. It's a magnet in rev-vdW-DF2, with up to 0.3 μB on an atom, and the learned potentials that proposed its structures take no spin. In rev-vdW-DF2's tests of this slab with Cl, CO and an adatom, a finer k-mesh than the energies' moved an energy of adsorption by up to 0.005 eV (0.2%), and more held layers by 0.08 eV (3.8%), where the percentages are of those energies' mean size. The moments lie in the slab's held underside, and the calculated crystal has none. They vary by a few μB a cell with the method and the k-mesh, at little cost in energy. r²SCAN+rVV10 would make the clean slab a stronger magnet, and 10 meV an atom lower than without spin, but that state isn't used.", "method": "Plane-wave PAW DFT in our DFT code. rev-vdW-DF2 made the structures and vibrations, from starts that learned potentials proposed, and r²SCAN+rVV10, optB88-vdW and RPBE are single points on those structures. optB88-vdW is close kin to rev-vdW-DF2, so their agreement shows little, and RPBE has no dispersion, so it binds large fragments too weakly. A star marks what is adsorbed. Each fragment is alone in its cell on a clean face, where a film that grows is crowded and rough. Energies are electronic, with no zero-point energy unless they say so. The slab is Ti54Si36, with its lowest 48 atoms held, in a cell of 1.44 nm² by 25 Å, with a dipole correction. Its k-mesh is 2×2 shifted for structures and 3×3 shifted for energies, which are extrapolated from a Gaussian smearing of 0.2 eV. Each energy had a search for lower electronic states. rev-vdW-DF2's also tested for a magnet, and the other methods have spin only where it found one. Wavenumbers are with the slab held still, so by the reduced mass the stretch of a bond to one of its atoms is too low, by up to about half where that atom is much the lighter. Reactants and products are each at their lowest found, and apart, from runs that aren't among those timed here. Atoms count as bonded within 1.22 times the sum of their covalent radii plus 0.1 Å, and hollows of different stacking aren't told apart.", "search": "The learned potential PET-MAD began 18 scans and 40 guesses with the bonds half made, and refined the lowest, which it also tried at 24 other places. Another learned potential climbed from 32 copies of the lowest tops. A second search began from a low pose of HI* that DFT had relaxed. DFT tried 2 of the lowest paths, and a lower one may exist. Moves between sites and conformers are taken to be faster than the step. One calculator jumped between all these structures, which is the likely cause of any warning on its trajectory's energy.", "known_errors": ["Against 15 barriers of small molecules on Ru, Rh, Ir and NiAl, derived from measurements (three are those of functionals that match molecular beams, one of them RPBE), the mean absolute error was 0.41 eV (46% of the mean size) in rev-vdW-DF2, 0.50 (55%) in r²SCAN+rVV10, 0.35 (39%) in optB88-vdW and 0.16 (18%) in RPBE. On average rev-vdW-DF2 put the 7 from the gas 0.56 eV (77%) too low, the 5 splittings on the surface 0.29 eV (31%) too low and the 3 recombinations 0.28 eV (22%) too high. In rev-vdW-DF2, 29 differences between them of over 0.2 eV (0.87 on average) were 58% off, and 86% had the right sign. So rev-vdW-DF2 missed our pass mark (0.2 eV and 25%, with differences under 50% off and 85% right in sign). RPBE met it. Trends between faces are barely tested. No measured case had a halogen, a precursor or a large ligand, or was on Mo or a silicide.", "A random 162 steps were searched again on PET-MAD alone, about three times as hard and from another seed. In rev-vdW-DF2 its top was over 0.1 eV lower (about 14% of a typical barrier) in 24, and that much higher in 11. Only 10 of the lower ones were converged saddles that lead to the products, and those were at most 0.5 eV lower.", "As a test of the program alone, VASP made r²SCAN+rVV10 single points on the same structures for 1099 steps of smaller fragments without spin. Its barriers differed from our DFT code's by a mean 0.004 eV (0.6% of their mean size), and by at most 0.03."], "outcome": "The top is a saddle that was converged on DFT's forces, with a negative curvature along its mode. DFT relaxations from its two sides gave the structures before and after it. Those could stop at 0.05 eV/Å, so either may be a shelf and no true minimum.", "top_above_the_reactants_eV": {"rev-vdW-DF2": 0.73, "r²SCAN+rVV10": 0.69, "optB88-vdW": 0.75, "RPBE": 0.29, "range": "0.46 eV, 75% of their mean size (0.06 eV without RPBE)"}, "reaction_energy_eV": {"rev-vdW-DF2": -0.98, "r²SCAN+rVV10": -1.17, "optB88-vdW": -0.92, "RPBE": -1.3, "range": "0.38 eV, 35% of their mean size (0.25 eV without RPBE)", "signs": "agree"}, "rates": {"about": "By transition-state theory, at kT/h over the highest in free energy of the top and the two sides, with no tunnelling, diffusion or count of equivalent paths. Where two fragments meet, a constant is per site, and is to be multiplied by both coverages. The adsorbate's atoms vibrate harmonically on a rigid slab, with imaginary modes and those under 50 cm⁻¹ raised to that, which understates the entropy of what is loosely bound.", "°C": [200, 300, 400], "forward": {"rev-vdW-DF2_zero_point_change_to_the_top_eV": -0.01, "rev-vdW-DF2_prefactor_over_the_top_at_300_°C_per_s": "1.1e+13", "log10_rate_constant_per_s": {"rev-vdW-DF2": [5.3, 6.6, 7.6], "r²SCAN+rVV10": [5.8, 7.1, 8.0], "optB88-vdW": [5.1, 6.5, 7.5], "RPBE": [10.0, 10.6, 10.9], "range": [4.9, 4.1, 3.4], "range_without_RPBE": [0.7, 0.6, 0.5]}}, "backward": {"rev-vdW-DF2_zero_point_change_to_the_top_eV": -0.15, "rev-vdW-DF2_prefactor_over_the_top_at_300_°C_per_s": "2.4e+13", "log10_rate_constant_per_s": {"rev-vdW-DF2": [-3.2, -0.3, 1.8], "r²SCAN+rVV10": [-4.8, -1.6, 0.7], "optB88-vdW": [-2.8, 0.0, 2.1], "RPBE": [-2.0, 0.7, 2.7], "range": [2.8, 2.3, 2.0], "range_without_RPBE": [2.0, 1.6, 1.4]}}}, "in_rev-vdW-DF2": {"apart": {"HI*": "I to 2 Ti", "O*": "O to 6 Ti", "I*": "I to 3 Ti", "OH*": "O to 3 Ti"}, "along_the_path": {"before": {"eV_against_the_top_on_the_structures_mesh": -0.18, "parting_I1–H2_Å": 1.65, "forming_H2–O3_Å": 3.18, "bonded": "I to 1 Ti; O to 3 Ti"}, "top": {"eV_against_the_top_on_the_structures_mesh": 0.0, "parting_I1–H2_Å": 1.69, "forming_H2–O3_Å": 1.71, "bonded": "I to 1 Ti; O to 3 Ti"}, "after": {"eV_against_the_top_on_the_structures_mesh": -0.55, "parting_I1–H2_Å": 2.47, "forming_H2–O3_Å": 0.99, "bonded": "I to 1 Ti; O to 3 Ti"}}, "at_the_top": {"bonds_to_the_slab_Å": {"I1–Ti(s)": [3.07], "O3–Ti(s)": [1.93, 1.94, 2.04]}, "own_bonds_Å": {"I1–H2": 1.69}, "bader_charge_e": "not given, as its basins were doubtful", "work_function_eV": {"clean": 4.54, "with_it": 4.42}, "d_band_centre_of_the_bonded_atoms_when_clean_eV": 0.95, "moment_of_the_cell_μB": {"clean": 2.07, "with_it": 2.59}, "largest_move_of_a_slab_atom_Å": 0.27, "wavenumbers_cm-1": "295i 23 41 69 333 384 444 469 1694", "structure_Å": "I1 0.00 0.00 3.00; H2 0.00 1.53 2.28; O3 0.01 2.33 0.78; Ti(s) 0.01 0.45 -0.04; Ti(s) -1.49 3.08 -0.19; Ti(s) 1.51 3.08 -0.19"}}, "doubts": ["Some of these results are doubtful; see the notes after them."], "notes_on_the_results": {"doubts": ["HI* has no spin in r²SCAN+rVV10, which would make the slab a stronger magnet. Its energy includes rev-vdW-DF2's change with spin less the clean slab's, of -0.01 eV.", "HI* had the program's warning on its electronic state: unconfirmed state.", "O* has no spin in r²SCAN+rVV10, which would make the slab a stronger magnet. Its energy includes rev-vdW-DF2's change with spin less the clean slab's, of -0.02 eV.", "O* had the program's warning on its electronic state: unconfirmed state.", "O* has an atom of O sunk below the slab's outer ones, and lies 0.24 eV in rev-vdW-DF2 under its lowest pose without that. Sites under a face weren't sought, so another face's or fragment's may have been missed.", "I* has no spin in r²SCAN+rVV10, which would make the slab a stronger magnet. Its energy includes rev-vdW-DF2's change with spin less the clean slab's, of -0.03 eV.", "I* had the program's warning on its electronic state: unconfirmed state.", "OH* has no spin in r²SCAN+rVV10, which would make the slab a stronger magnet. Its energy includes rev-vdW-DF2's change with spin less the clean slab's, of -0.04 eV.", "OH* had the program's warning on its electronic state: unconfirmed state.", "The top has no spin in r²SCAN+rVV10, which would make the slab a stronger magnet. Its energy includes rev-vdW-DF2's change with spin less the clean slab's, of -0.02 eV.", "The top had the program's warning on its electronic state: unconfirmed state."]}, "run_times": ["a search for a fragment's poses with the learned potential PET-MAD (92 atoms): 204 s on 16 vCPUs (Intel Xeon).", "a search for a step's saddles with the learned potential PET-MAD, 2 runs (93 atoms): 1,043 to 2,295 s each on 16 vCPUs (Intel Xeon).", "rev-vdW-DF2 search for a saddle and its ends in our DFT code, with the learned potential PET-MAD choosing the steps, 2 runs (93 atoms): 1,855 to 2,006 s each on 16 vCPUs (AMD EPYC).", "rev-vdW-DF2 relaxation of a slab in our DFT code (90 atoms): 360 s on 16 vCPUs (AMD EPYC).", "rev-vdW-DF2 single point on a slab in our DFT code, with a search for lower electronic states, 5 runs (90 to 93 atoms): 38 to 9,352 s each on 16 vCPUs (AMD EPYC, Intel Xeon).", "r²SCAN+rVV10 single point on a slab in our DFT code, with a search for lower electronic states, 2 runs (90 to 93 atoms): 201 to 334 s each on 16 vCPUs (AMD EPYC, Intel Xeon).", "optB88-vdW single point on a slab in our DFT code, with a search for lower electronic states, 2 runs (90 to 93 atoms): 889 to 1,273 s each on 16 vCPUs (AMD EPYC).", "RPBE single point on a slab in our DFT code, with a search for lower electronic states, 2 runs (90 to 93 atoms): 1,175 to 3,118 s each on 16 vCPUs (AMD EPYC, Intel Xeon).", "searches for saddles and their ends with a learned potential, and not DFT (93 atoms): 26 s on one shared H100.", "rev-vdW-DF2 force constants of an adsorbate by finite differences in our DFT code (93 atoms): 1,064 s on 16 vCPUs (Intel Xeon)."]}